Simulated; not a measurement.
{"formula": "Mg2CdSe3", "space_group": "Cc", "property": "vacancy", "of": {"defect": "Mg vacancy", "site": ["Mg", "4a", 0, 0.0828, 0], "charge": 0}, "method": {"name": "r²SCAN+rVV10 supercell, relaxed in a fixed cell", "program": "dft", "known_error": "In 25 pure metals the vacancy's energy was 0.3 eV from the measured one on average and up to 1.1 eV off, and five vacancies other than O's in compounds with a gap were 0.2 to 1.1 eV too low; no alloy or metallic compound was checked, and of magnetic compounds only two oxides, whose O vacancies were 0.3 and 0.9 eV too high."}, "notes": ["It is in a supercell of 60 atoms that repeats every 12.0 Å.", "In the compound the chemical potential of Mg is at most its element's, and wherever it is lower, the vacancy costs less by as much.", "Only the neutral defect was calculated, though in a crystal with a gap a charged one may cost less.", "An element's sites are numbered in the order in which the structure lists them.", "The remaining notes are on the crystal's structure and ground state.", "The gap in r²SCAN+rVV10 is typically 20 to 30% too narrow, by our tests."], "structure": {"cell": {"a": 7.327, "b": 12.691, "c": 7.33, "beta": 109.48}, "sites": [["Mg", "4a", 0, 0.0828, 0], ["Mg", "4a", 0.0017, 0.2488, 0.5], ["Cd", "4a", 0.0019, 0.415, 0.001], ["Se", "4a", 0.3707, 0.0874, 0.1184], ["Se", "4a", 0.373, 0.2552, 0.6287], ["Se", "4a", 0.385, 0.4168, 0.129]], "relaxed_in": "r²SCAN+rVV10", "starting_structure": "a calculated one from the Alexandria database"}, "values": {"formation_energy_with_its_atom_put_in_its_element_eV": 5.57, "element_as": "hcp Mg (space group P6_3/mmc)", "change_of_net_moment_muB": 0.0}, "ground_state": {"method": "r²SCAN+rVV10", "program": "dft", "energy_above_hull_meV_per_atom": 17, "magnetic_order": "none"}, "notes_on_the_results": {"notes": ["Of the sites that DFT relaxed, the cheapest is Mg1. With no atom moved, it would take 5.96 eV in a run without spin, and perhaps far less with spin.", "Relaxing moves the nearest atoms: 4 Se by 0.14 to 0.61 Å inwards. The only distance that shortens by 0.4 Å or more, to under 3.6 Å, is Se–Se, from 4.13 to 2.42 Å.", "The crystal's gap in r²SCAN+rVV10 is 2.45 eV, and the vacancy leaves 2.0 electrons in it, about 0.5 eV above the valence band, and 2.0 empty states in it, about 2.1 eV above the valence band. Further filled levels lie up to about 0.2 eV above the valence band.", "A learned potential (PET-OMat) gave DFT its first guesses, and found no other low minimum by pushing the atoms around this vacancy. Eight further starting structures for DFT had a new bond between two of the vacancy's anions. One of those gave the lowest form. Also relaxed: Mg2 from a starting structure with bonded anions, 0.05 eV higher (its largest move is Se's 1.22 Å, its shortest new contact is Se–Se at 2.43 Å and its highest filled level lies about 0.4 eV above the valence band); Mg1 from a starting structure with bonded anions, 0.08 eV higher (its largest move is Se's 1.16 Å, its shortest new contact is Se–Se at 2.43 Å and its highest filled level lies about 0.4 eV above the valence band); Mg2 from a starting structure with bonded anions, 0.09 eV higher (its largest move is Se's 1.02 Å, its shortest new contact is Se–Se at 2.42 Å and its highest filled level lies about 0.4 eV above the valence band); Mg1 from a starting structure with bonded anions, 0.11 eV higher; Mg2 from a starting structure with bonded anions, 0.12 eV higher; Mg1 from its first guess, 0.12 eV higher; Mg1 from a starting structure with bonded anions, 0.14 eV higher; Mg2 from its first guess, 0.15 eV higher; Mg2 from a starting structure with bonded anions, 0.17 eV higher."]}, "run_times": {"this_property": ["The learned potential PET-OMat, relaxations of a supercell with a vacancy (59 atoms, 2 defect positions): 39 s on 16 vCPUs (Intel Xeon).", "r²SCAN+rVV10 relaxation in a fixed cell, 13 runs (6 k-points): from 57 s (59 atoms, 4 steps) to 3.0 min (59 atoms, 9 steps) on 16 vCPUs (Intel Xeon), summing to 22 min.", "r²SCAN+rVV10 single point, 36 runs (59 atoms): from 46 s to 9.6 min (both of those: 6 k-points, spin-polarised) on 16 vCPUs (Intel Xeon), summing to 64 min.", "r²SCAN+rVV10 single point, 2 runs (12 atoms): 13 s (30 k-points) and 41 s (75 k-points) on 4 vCPUs (Intel Xeon).", "Together these used 23 vCPU-hours.", "Its runs, timed or not, include those on the perfect crystal, but not any shared ones behind its element's energy."]}}